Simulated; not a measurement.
{"formula": "Mg3Ag2Au", "space_group": "P-3m1", "property": "plasma frequency and Fermi velocity", "method": {"name": "r²SCAN", "program": "The DFT code and BoltzTraP2 26.3.1", "known_error": "In our tests on 28 metals, its plasma frequencies missed the measured ones by 13% in the median and were mostly too high, most of all in the magnets Fe and FeSn, at 1.7 and 2.6 times the measured."}, "notes": ["BoltzTraP2 interpolated the bands from 846 irreducible k-points. The sums over the Fermi surface are at 300 K, without spin–orbit coupling. The plasma frequency is Drude's, unscreened. All electrons are taken to have one mean free path λ, which isn't calculated. Correlations that make electrons heavier are left out."], "structure": {"cell": {"a": 4.652, "c": 11.381}, "sites": [["Mg", "2c", 0, 0, 0.2472], ["Mg", "2d", "1/3", "2/3", 0.0847], ["Mg", "2d", "1/3", "2/3", 0.5877], ["Ag", "1a", 0, 0, 0], ["Ag", "1b", 0, 0, 0.5], ["Ag", "2d", "1/3", "2/3", 0.3382], ["Au", "2d", "1/3", "2/3", 0.8362]], "relaxed_in": "r²SCAN", "starting_structure": "a calculated one from the Alexandria database"}, "values": {"plasma_frequency_eV": 7.83, "rms_fermi_velocity_1e5_m_per_s": 12.6, "resistivity_times_mean_free_path_1e-16_ohm_m2": 10.4, "lowest_plasma_frequency_eV": 7.54, "highest_plasma_frequency_eV": 7.96, "resistivity_times_mean_free_path_along_best_axis_1e-16_ohm_m2": 10.0, "resistivity_times_mean_free_path_along_worst_axis_1e-16_ohm_m2": 11.4}, "ground_state": {"method": "r²SCAN", "program": "dft", "energy_above_hull_meV_per_atom": 0, "magnetic_order": "none"}, "notes_on_the_results": {"notes": ["The plasma frequency is 7.96 eV in the ab plane and 7.54 along c, with a root mean square of 7.83. On their own k-mesh, these sums have 0.26 states per eV and atom at the Fermi level.", "The resistivity times λ is 10.0 × 10⁻¹⁶ Ω m² in the ab plane and 11.4 along c, with a harmonic mean of 10.4."]}, "run_times": {"this_property": ["r²SCAN single point with band energies (12 atoms, 243 k-points, bands at 50 k-points): 33 s on 4 vCPUs (AMD EPYC).", "r²SCAN single point with band energies, 6 runs (12 atoms, 243 k-points): from 11 s (bands at 119 k-points) to 26 s (bands at 846 k-points) on 16 vCPUs, summing to 1.7 min.", "BoltzTraP2, band interpolation and Boltzmann transport, 4 runs (12 atoms, 8 bands): from 14 s (50 irreducible k-points) to 17 s (846 irreducible k-points) on 4 vCPUs (AMD EPYC), summing to 62 s.", "Together these used 34 vCPU-minutes."]}}